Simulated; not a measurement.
{"material": "amorphous Sm₀.₈Sc₀.₂O₁.₅ on 4H-SiC", "family": "amorphous insulators on GaN and silicon carbide", "design": {"channel": "4H-SiC", "host": "Sm", "guest": "Sc", "share": 0.2, "nitrogen": 0}, "what": "one cell of amorphous Sm₀.₈Sc₀.₂O₁.₅", "formula": "Sc8Sm32O60", "method": "Quenched from the melt with the learned potential PET-MAD, which also gave the vibrations, and relaxed with its cell in r²SCAN (our DFT code). The gap with vibrations is from one snapshot, so its difference from the gap at rest is noisy. A gap is at Γ. It passes over one filled level for every 20 anions, and up to as many empty ones that are spread over fewer than ten atoms. The optical permittivity is from r²SCAN in VASP.", "check_against_measurements": {"summary": "Barriers for holes were compared with 18 photoemission values from three groups, mostly of simple oxides on GaN. A change of insulator within one group's values was 0.63 eV off, against 1.03 eV for predicting no change, but among the metal oxides alone it was hardly better than predicting no change. Barriers for electrons failed the same check (1.6 eV off, no better than no change), and oxynitrides, the interface's own dipole and the other properties are unchecked.", "properties": {"barrier for holes": {"bar": "missed, with an error in a change of 0.63 eV, where 0.5 was allowed and predicting no change gives 1.03", "least_change_taken_as_resolved": "0.65 eV"}}, "failed": {"barrier for electrons": "an error in a change of 1.63 eV, against a bar of 0.50 and 1.60 for predicting no change"}}, "known_limit": "Against 12 measured cases on GaN and SiC, ten of this method's conduction edges were within about 0.8 eV, as often high as low. MgO's was about 3 eV too low, and that of an oxide of Al and Ti 1.5 eV too high. So a change in the barrier for electrons between insulators was no better than predicting none. Where our DFT code holds a lanthanide's 4f shell in the core, it uses pslibrary's PAW files with an added f projector. That projector was set by agreement with VASP, so a repeat in VASP isn't wholly independent.", "caveats": ["The learned potential treated Sm as Y. DFT has Sm with its 4f shell in the core, so the edges leave out any 4f levels.", "By our own rule, a cell is partly crystallised if its cations' strongest Bragg peak is over half a perfect crystal's. Glassy ones have 0.15 to 0.4 of it, and some lie between.", "The hybrid's gaps of these glasses can miss those of real films by about 2 eV either way. Silica's is 9.9 eV against a measured 8.9 (Afanas'ev and Stesmans, 2000), and MgO's barriers on GaN are 2.3 eV for holes and 0.1 for electrons, against a measured 1.2 and 2.8 (Supardan and colleagues, 2019)."], "quench_ps": 14.4, "partly_crystallised": false, "density_g_cm3": 6.492, "optical_permittivity_zz": 3.996, "gap_ev": {"r2scan": 3.902, "hse06": 4.874, "dielectric_dependent_pbe0": 5.612, "dielectric_dependent_pbe0_with_vibrations": 5.351}, "cations": {"Sc": {"anions_around": 5.375, "median_bond_angstrom": 2.09}, "Sm": {"anions_around": 6.125, "median_bond_angstrom": 2.347}}, "largest_force_left_ev_angstrom": 0.041, "structure_from_learned_potential": {"lattice_angstrom": [[11.354, 0.0, 0.0], [0.0, 11.354, 0.0], [0.0, 0.0, 11.354]], "sites_fractional": [["O", 0.4177, 0.3691, 0.8645], ["Sm", 0.8717, 0.316, 0.0934], ["Sm", 0.3251, 0.0578, 0.4748], ["Sm", 0.8026, 0.7946, 0.2692], ["O", 0.8269, 0.1898, 0.5074], ["O", 0.6579, 0.6477, 0.537], ["O", 0.0272, 0.6702, 0.587], ["Sm", 0.9293, 0.0385, 0.4333], ["Sc", 0.0365, 0.6545, 0.0608], ["Sm", 0.8193, 0.5341, 0.899], ["O", 0.499, 0.126, 0.1495], ["O", 0.1344, 0.877, 0.0425], ["Sm", 0.3525, 0.7749, 0.6595], ["Sm", 0.6133, 0.3301, 0.8423], ["O", 0.6602, 0.5086, 0.7714], ["O", 0.7286, 0.416, 0.5261], ["O", 0.7093, 0.6767, 0.9681], ["O", 0.9131, 0.9675, 0.6092], ["Sm", 0.3219, 0.5188, 0.4735], ["O", 0.7585, 0.1717, 0.1846], ["Sm", 0.6794, 0.071, 0.0264], ["Sc", 0.0944, 0.2912, 0.8387], ["O", 0.2532, 0.2039, 0.835], ["O", 0.6016, 0.1956, 0.3946], ["O", 0.3985, 0.5876, 0.2876], ["Sm", 0.7745, 0.3004, 0.3579], ["O", 0.1849, 0.4254, 0.349], ["Sm", 0.6236, 0.5653, 0.3507], ["O", 0.4371, 0.5927, 0.676], ["Sm", 0.8276, 0.8252, 0.922], ["O", 0.0186, 0.2488, 0.9944], ["O", 0.8297, 0.6131, 0.3543], ["Sm", 0.3966, 0.7777, 0.3167], ["O", 0.2198, 0.6948, 0.7767], ["O", 0.3933, 0.839, 0.1235], ["O", 0.6942, 0.0252, 0.6898], ["O", 0.2259, 0.8941, 0.3146], ["Sm", 0.3412, 0.0179, 0.1914], ["O", 0.2268, 0.1251, 0.0831], ["O", 0.6216, 0.8976, 0.9207], ["O", 0.5362, 0.835, 0.6699], ["Sm", 0.6353, 0.1812, 0.5854], ["Sm", 0.2023, 0.0369, 0.7339], ["O", 0.4585, 0.9584, 0.3593], ["Sm", 0.3227, 0.534, 0.8402], ["O", 0.9563, 0.3223, 0.2661], ["Sc", 0.0744, 0.8712, 0.2137], ["O", 0.2687, 0.4022, 0.6158], ["O", 0.9682, 0.6761, 0.8939], ["Sc", 0.0594, 0.6071, 0.7552], ["O", 0.8441, 0.0244, 0.9283], ["O", 0.2181, 0.6121, 0.0153], ["Sm", 0.2842, 0.7916, 0.9584], ["O", 0.3166, 0.1734, 0.321], ["O", 0.3572, 0.3597, 0.1334], ["O", 0.6921, 0.9185, 0.1467], ["O", 0.9757, 0.8526, 0.3643], ["O", 0.2393, 0.1729, 0.6029], ["O", 0.453, 0.1026, 0.628], ["Sm", 0.117, 0.3062, 0.5281], ["O", 0.0239, 0.044, 0.206], ["O", 0.0884, 0.1491, 0.4211], ["O", 0.0407, 0.0568, 0.8176], ["O", 0.3368, 0.9213, 0.8164], ["O", 0.7619, 0.241, 0.7389], ["Sm", 0.5209, 0.994, 0.7838], ["Sm", 0.625, 0.0335, 0.2941], ["Sm", 0.847, 0.5906, 0.5582], ["Sm", 0.5706, 0.7745, 0.0666], ["O", 0.9236, 0.7909, 0.1157], ["Sc", 0.8757, 0.0837, 0.7402], ["Sm", 0.4803, 0.3017, 0.2793], ["O", 0.2288, 0.9179, 0.581], ["Sc", 0.3617, 0.2708, 0.6936], ["O", 0.9057, 0.4966, 0.7257], ["Sm", 0.7244, 0.8659, 0.5941], ["O", 0.4483, 0.6832, 0.9199], ["O", 0.2995, 0.7101, 0.4803], ["Sc", 0.8628, 0.3411, 0.633], ["Sm", 0.5968, 0.6892, 0.7899], ["O", 0.7805, 0.7555, 0.7408], ["Sm", 0.2647, 0.5206, 0.1795], ["O", 0.6018, 0.7305, 0.2586], ["O", 0.5419, 0.1532, 0.9053], ["O", 0.4916, 0.4444, 0.4472], ["O", 0.532, 0.3227, 0.6628], ["O", 0.961, 0.4296, 0.4924], ["O", 0.7464, 0.3726, 0.9687], ["Sm", 0.3736, 0.2279, 0.9944], ["O", 0.9418, 0.5092, 0.0924], ["O", 0.6485, 0.4036, 0.2554], ["O", 0.0073, 0.2533, 0.6877], ["Sm", 0.1209, 0.796, 0.479], ["Sm", 0.0408, 0.0522, 0.009], ["Sc", 0.5768, 0.4865, 0.6056], ["O", 0.1079, 0.653, 0.2348], ["Sm", 0.9941, 0.5079, 0.3096], ["O", 0.1376, 0.4592, 0.8264], ["O", 0.7495, 0.9346, 0.4052], ["Sm", 0.1304, 0.2104, 0.2479]]}, "structure_after_r2scan": {"lattice_angstrom": [[11.465, -0.1, -0.26], [-0.1, 11.858, -0.254], [-0.26, -0.254, 11.547]], "sites_fractional": [["O", 0.4219, 0.363, 0.8643], ["Sm", 0.8746, 0.3151, 0.092], ["Sm", 0.3048, 0.0492, 0.4631], ["Sm", 0.805, 0.7949, 0.2685], ["O", 0.8302, 0.1892, 0.5163], ["O", 0.6467, 0.6307, 0.5433], ["O", 0.0352, 0.654, 0.5855], ["Sm", 0.9348, 0.0389, 0.4523], ["Sc", 0.0364, 0.6544, 0.0798], ["Sm", 0.8217, 0.536, 0.904], ["O", 0.4976, 0.1123, 0.1427], ["O", 0.1544, 0.9055, 0.0524], ["Sm", 0.3384, 0.7764, 0.6583], ["Sm", 0.6161, 0.3273, 0.8441], ["O", 0.6572, 0.506, 0.7706], ["O", 0.7258, 0.4066, 0.5398], ["O", 0.7153, 0.682, 0.9613], ["O", 0.9066, 0.9704, 0.6246], ["Sm", 0.3272, 0.5222, 0.4818], ["O", 0.7638, 0.1758, 0.1794], ["Sm", 0.6837, 0.0663, 0.0283], ["Sc", 0.1007, 0.292, 0.8397], ["O", 0.2556, 0.2047, 0.831], ["O", 0.6096, 0.1917, 0.3911], ["O", 0.404, 0.5852, 0.2935], ["Sm", 0.7844, 0.2987, 0.3628], ["O", 0.1846, 0.425, 0.3542], ["Sm", 0.6151, 0.5676, 0.3485], ["O", 0.433, 0.5897, 0.6605], ["Sm", 0.8363, 0.8239, 0.9193], ["O", 0.0283, 0.2614, 0.9954], ["O", 0.8276, 0.6232, 0.3652], ["Sm", 0.3948, 0.7794, 0.3097], ["O", 0.2183, 0.6829, 0.777], ["O", 0.3952, 0.8349, 0.1178], ["O", 0.6888, 0.0249, 0.6905], ["O", 0.2247, 0.9022, 0.3084], ["Sm", 0.3293, 0.0116, 0.1752], ["O", 0.2281, 0.1388, 0.077], ["O", 0.6257, 0.8917, 0.9131], ["O", 0.5298, 0.833, 0.6624], ["Sm", 0.632, 0.1768, 0.5843], ["Sm", 0.1906, 0.0378, 0.725], ["O", 0.4565, 0.9581, 0.3609], ["Sm", 0.3323, 0.5223, 0.8145], ["O", 0.9616, 0.3267, 0.2671], ["Sc", 0.069, 0.8988, 0.2092], ["O", 0.28, 0.399, 0.6263], ["O", 0.9794, 0.6722, 0.9043], ["Sc", 0.0607, 0.5974, 0.763], ["O", 0.8483, 0.0236, 0.9218], ["O", 0.2065, 0.6261, 0.0397], ["Sm", 0.2738, 0.7831, 0.9549], ["O", 0.3194, 0.1685, 0.3176], ["O", 0.3543, 0.3565, 0.1411], ["O", 0.6985, 0.9158, 0.1446], ["O", 0.9778, 0.8689, 0.3566], ["O", 0.2344, 0.171, 0.6012], ["O", 0.4452, 0.1007, 0.6301], ["Sm", 0.118, 0.312, 0.5281], ["O", 0.0268, 0.0577, 0.1957], ["O", 0.0935, 0.1508, 0.4162], ["O", 0.0348, 0.0931, 0.8104], ["O", 0.3241, 0.9201, 0.8116], ["O", 0.7697, 0.24, 0.7434], ["Sm", 0.5138, 0.9919, 0.7821], ["Sm", 0.6194, 0.0264, 0.2926], ["Sm", 0.8413, 0.5867, 0.5687], ["Sm", 0.5709, 0.7735, 0.0581], ["O", 0.9367, 0.7962, 0.1169], ["Sc", 0.8619, 0.0846, 0.7515], ["Sm", 0.4798, 0.2986, 0.2899], ["O", 0.2075, 0.9101, 0.5712], ["Sc", 0.3621, 0.261, 0.6937], ["O", 0.907, 0.4953, 0.7309], ["Sm", 0.722, 0.8667, 0.5922], ["O", 0.445, 0.6842, 0.9056], ["O", 0.3014, 0.7117, 0.472], ["Sc", 0.8655, 0.339, 0.6378], ["Sm", 0.5963, 0.6881, 0.7756], ["O", 0.7871, 0.7514, 0.7324], ["Sm", 0.2607, 0.5147, 0.1851], ["O", 0.6006, 0.7325, 0.2546], ["O", 0.5494, 0.1525, 0.9043], ["O", 0.489, 0.4356, 0.4443], ["O", 0.5283, 0.3181, 0.6589], ["O", 0.9452, 0.4195, 0.491], ["O", 0.7427, 0.3878, 0.9793], ["Sm", 0.3807, 0.2278, 0.9962], ["O", 0.9455, 0.5145, 0.1063], ["O", 0.6516, 0.4012, 0.2654], ["O", 0.0183, 0.276, 0.6849], ["Sm", 0.1126, 0.7705, 0.455], ["Sm", 0.0507, 0.0659, 0.001], ["Sc", 0.5794, 0.4725, 0.6029], ["O", 0.1072, 0.6537, 0.2626], ["Sm", 0.9883, 0.5105, 0.3188], ["O", 0.142, 0.4584, 0.8281], ["O", 0.752, 0.9336, 0.4074], ["Sm", 0.1379, 0.2224, 0.2453]]}, "run_times": ["r²SCAN and HSE06 on the channel's crystal in our DFT code (8 atoms): 8 s on 16 vCPUs (Intel Xeon).", "melt, quench and vibrations of the glass with PET-MAD, 6 runs (100 atoms): 2,267 to 2,489 s each on 4 vCPUs (AMD EPYC).", "r²SCAN relaxation of the glass in our DFT code, 6 runs (100 atoms): 123 to 608 s each on 16 vCPUs (AMD EPYC, Intel Xeon).", "levels of the glass in our DFT code, once with HSE06 and twice with dielectric-dependent PBE0, 6 runs (100 atoms): 244 to 701 s each on 16 vCPUs (AMD EPYC, Intel Xeon).", "melt and quench of the insulator on the channel with PET-MAD, 10 runs (270 atoms): 1,084 to 4,039 s each on 16 vCPUs (AMD EPYC).", "r²SCAN relaxation of the stack in our DFT code, 10 runs (366 atoms): 302 to 954 s each on 16 vCPUs (AMD EPYC, Intel Xeon)."]}